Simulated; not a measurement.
{"formula": "Li4TiIrO6", "space_group": "C2", "property": "refractive index and optical absorption", "method": {"name": "r²SCAN by independent particles, moved to HSE06's gap, without excitons, local fields, phonons or spin–orbit coupling", "program": "dft", "known_error": "We have no test on magnets, and in our tests on 54 other crystals with direct gaps over 1.2 eV, it missed the refractive index measured below the gap by 3% on average."}, "notes": ["Spin–orbit coupling, which is left out, may change the gap and this spectrum.", "The onsets share the error of HSE06's gap. In our one test on a magnet of a 4d or 5d metal HSE06's gap was about 2 eV wider than the measured one, and in 44 magnetic insulators of 3d metals it missed by 0.7 eV on average.", "Coordinates of k are in the reciprocal axes of the conventional cell.", "The remaining notes are on the crystal's structure and ground state.", "The magnetic orders were compared without spin–orbit coupling, which is strong on Ir, and can change which is lowest.", "r²SCAN can choose the wrong magnetic order, or give one to a crystal that really has none."], "caution": "Some of these results are doubtful; see the notes after them.", "values": {"refractive_index_at_long_wavelengths": 2.32, "electronic_permittivity": 5.4, "refractive_index_at_589_nm": 2.07, "refractive_index_at_589_nm_by_polarisation": {"at 35° from a": 2.26, "at 20° from c": 1.97, "at 38° from b": 2.1}, "birefringence_at_long_wavelengths": 0.325, "birefringence_at_589_nm": 0.282, "abbe_number": null, "onset_of_direct_absorption_at_1_per_μm_eV": 1.62, "onset_above_band_gap_eV": 0.15, "onset_of_direct_absorption_at_10_per_μm_eV": 1.96, "direct_absorption_at_589_nm_per_μm": 25, "efficiency_of_an_ideal_solar_cell_0.5_μm_thick_by_direct_absorption_percent": 17.8}, "structure": {"cell": {"a": 5.036, "b": 8.716, "c": 5.118, "beta": 109.04}, "sites": [["Li", "2a", 0, 0, 0], ["Li", "2a", 0, 0.3186, 0], ["Li", "2a", 0, 0.6568, 0], ["Li", "2b", 0, 0.1593, 0.5], ["Ti", "2b", 0, 0.8232, 0.5], ["Ir", "2b", 0, 0.4933, 0.5], ["O", "4c", 0.2347, 0.6627, 0.7395], ["O", "4c", 0.243, 0.8292, 0.2682], ["O", "4c", 0.2479, 0.9845, 0.7317]], "relaxed_in": "r²SCAN", "starting_structure": "a calculated one from the Open Quantum Materials Database"}, "ground_state": {"method": "r²SCAN", "program": "dft", "energy_above_hull_meV_per_atom": 27, "magnetic_order": "ferromagnetic", "kind_of_order_is_decided_in_this_method": false}, "notes_on_the_results": {"notes": ["Every transition is moved up by 1.27 eV, which makes the least direct gap 1.62 eV, as in HSE06. The band gap in HSE06 is 1.47 eV, and without phonons nothing is absorbed between the two.", "The transition across r²SCAN's least direct gap, at a point near k = (0.5, 0.4, −0.21), is weak: its Kane energy 2|p|²/m is 0.02 eV, as a mean over polarisations. No transition at that point up to 3.0 eV higher has a mean Kane energy of 1 eV.", "The polarisations' onsets lie close together: their spread, from where one reaches 1 per μm to where all do, is 0.03 eV.", "Up to 9 eV, the mean ε₂, smoothed by 0.1 eV, has peaks of 3.4 at 2.0 eV, 6.1 at 4.0 eV, 5.8 at 7.5 eV and 7.3 at 8.7 eV.", "Light of 589 nm lies above the direct gap, so the index there is the real part of a complex one, which we haven't tested and which can change fast with the wavelength. The mean index doesn't rise from 656 nm to 486, where it is 2.51 and 2.16, so it has no Abbe number.", "Sunlight (AM1.5G) offers 30.3 mA/cm² above the band gap of 1.47 eV, of which a film 500 nm thick on a mirror, with no reflection at its front, absorbs 16.8 by direct transitions. With only the radiative loss of a perfect absorber with that gap, a film's efficiency would be 17.8%. That is as uncertain as the absorption near the edge.", "The shift exceeds the gap that it corrects, so the strength of the absorption near the edge is uncertain. Where that absorption is strong, the index is uncertain too, even at long wavelengths. In a magnet one shift for all transitions is crude, and those within an ion's own shell, which colour many such crystals, are missing. Its magnetic order, with its orbitals, has less symmetry than the given structure, and so adds to any difference between polarisations. Domains, or warmth, would average that part out. If p, d or f levels of Ir form a band edge, spin–orbit coupling mixes them, which can brighten a weak or forbidden transition, though not one that parity forbids.", "HSE06 can hold up moments and open a false gap in a compound of a 4d or 5d metal that is really a metal, as many ruthenates and molybdates are.", "The remaining notes are on the crystal's structure and ground state.", "The magnetic order is undecided, since an order that lay near or below parallel spins in rougher runs has no final run on this structure.", "A distortion to a lower symmetry strains the crystal by up to 0.4% and shifts atoms by up to 0.06 Å, which is averaged out in the structure that is given.", "Without a U, the gap in r²SCAN of a compound with moments on an open d shell can be several times too narrow."]}, "run_times": {"this_property": ["HSE06 single point with band energies (12 atoms, 4×4×4 k-mesh, bands at 4 k-points, spin-polarised): 57 s on 16 vCPUs (Intel Xeon).", "r²SCAN single point with independent-particle optics (12 atoms, 392 k-points, 196-point k-mesh for the optics, 77 bands, k·p interpolation between the k-points, spin-polarised): 38 s on 16 vCPUs (Intel Xeon).", "r²SCAN single point with independent-particle optics (12 atoms, 392 k-points, 1 k-point for the optics, 24 empty bands, spin-polarised): 73 s on 16 vCPUs (Intel Xeon).", "Together these used 45 vCPU-minutes."]}}